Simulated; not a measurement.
{"formula": "Ta2Pt3Zn", "space_group": "P4/mmm", "property": "optical response and colour of a metal", "method": {"name": "r²SCAN", "program": "dft", "known_error": "In our tests on 21 metals, its reflectance near 633 nm missed the measured one by 4 percentage points in the median, but by 19 to 28 in copper, TiN and AuAl₂, and in an earlier test by 38 in VN."}, "notes": ["The spectrum is that of independent particles, without local fields or spin–orbit coupling. The free electrons' damping isn't calculated, but taken as 0.1 eV. The transitions between bands are smeared by 0.1 eV, and their lifetimes, which would smooth peaks and dips, are left out.", "A reflectance is a flat surface's at normal incidence, and the colour is that of its mirror reflection in daylight. They and ε are means over polarisations. The film is free-standing and has that mean ε, and the sunlight is AM1.5G. The sphere is far smaller than the wavelength, and a value for a range is a mean over photon energy.", "The lowest plasmon is taken as the first energy at which ε₁ rises through zero with an ε₂ under 2, or under 5 if that zero is sharp. The strongest peak of energy loss can lie far higher. Over 8 eV ε₁ often grazes zero, so the plasmon can be many eV wide, and another zero could have counted. Its energy hasn't been tested against measurement."], "values": {"unscreened_plasma_energy_of_free_electrons_eV": 5.66, "least_unscreened_plasma_energy_over_polarisations_eV": 5.47, "polarisation_of_plasmon_and_onset": "none, as they are those of the mean ε", "lowest_plasmon_eV": 13.79, "interband_onset_eV": null, "reflectance_percent": {"450 nm": 54, "550 nm": 62, "633 nm": 61, "650 nm": 61}, "permittivity_at_633_nm": {"ε1": -2.6, "ε2": 27}, "interband_ε2": {"0.5 eV": 31, "0.75 eV": 30, "1 eV": 37, "1.25 eV": 37, "1.5 eV": 36, "2 eV": 27, "3 eV": 14, "5 eV": 11}, "plasmonic_quality_−ε1/ε2_at_633_nm": 0.1, "colour_CIELAB": {"L*": 82, "a*": -2, "b*": 6, "C*": 6}, "sunlight_absorbed_by_an_opaque_piece_percent": 37, "daylight_through_a_10_nm_film_percent": 18, "width_of_hyperbolic_range_eV": 0.0, "absorption_of_a_small_sphere_in_water_um2_per_um3": {"400 to 700 nm": 14, "700 to 1350 nm": 3.9}, "mean_interband_ε2_from_800_to_2500_nm": 34}, "structure": {"cell": {"a": 2.829, "c": 11.601}, "sites": [["Ta", "2g", 0, 0, 0.1755], ["Pt", "1c", 0.5, 0.5, 0], ["Pt", "2h", 0.5, 0.5, 0.3449], ["Zn", "1b", 0, 0, 0.5]], "relaxed_in": "r²SCAN", "starting_structure": "a guess, made by putting other elements into another crystal's structure, and relaxing or resizing it with learned potentials"}, "ground_state": {"method": "r²SCAN", "program": "dft", "energy_above_hull_meV_per_atom": 1, "magnetic_order": "none"}, "notes_on_the_results": {"notes": ["The free electrons' plasma energy is 5.66 eV (5.8 across c and 5.5 along c). The mean ε₁ first rises through zero at 3.58 eV, but with an ε₂ of 12 that is too damped to count as a plasmon. The lowest zero that is sharp, or has little loss, is the plasmon at 13.79 eV.", "Up to 8 eV, the mean ε₂ of the transitions between bands has a local peak of 38 at 1.2 eV. It is already over 1 at 0.3 eV, the lowest energy that is looked at, so no onset is given. A clear window, in which it stays under 1 just above the plasmon, is looked for only where the plasmon lies under 5 eV.", "At 633 nm, depending on the polarisation, it reflects 60% across c and 63% along c, a contrast of 3 points.", "The absorption of a small sphere of it in water has no strong, clear peak between 0.5 and 5 eV, but rises to 43 μm² per μm³ by 5 eV. The sphere's plasmon needs ε₁ near −3.5 and a small ε₂.", "From 3.37 eV to 6.29 eV, ε₁ is negative for one polarisation and positive for another, and that is the widest of several such stretches. But to count as hyperbolic it has to be larger in size than ε₂ in both, and no such range is 0.05 eV wide. Within that stretch it comes nearest at 5.12 eV, where ε is −1.6 + 10i across c and 3.6 + 11i along c."]}, "run_times": {"this_property": ["r²SCAN single point with independent-particle optics (6 atoms, 676 k-points, 338-point k-mesh for the optics, 102 bands, k·p interpolation between the k-points): 67 s on 4 vCPUs (AMD EPYC)."]}}